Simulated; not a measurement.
{"formula": "In4SbTe3", "space_group": "I4/mmm", "property": "Mössbauer parameters", "of": {"nucleus": "121Sb"}, "method": {"name": "r²SCAN+rVV10", "program": "dft", "known_error": "In our tests its isomer shifts missed 16 measured ones by 0.5 mm/s on average, and its quadrupole couplings missed 83 measured ones of various elements, three of them Sb's, by 10% in the median."}, "notes": ["The parameters are for atoms at rest. Velocities are for the γ ray of 37.13 keV. The coupling is eQVzz, for the ground level's tabulated quadrupole moment Q of −543 mb (Stone, IAEA, INDC(NDS)-0833, 2021).", "The isomer shift is against InSb, from the density at the nucleus by a straight line that is fitted to the measured shifts of 16 sites. In our tests that line put InSb itself at +0.47 mm/s, and not at zero. How well it ranks similar crystals hasn't been tested.", "Spin–orbit coupling is left out, which can move the gradients at and beside In, Sb and Te. In our tests it moved some heavy elements' by next to nothing, and Bi's in Bi₂Se₃ by over half."], "values": {"sites": {"Sb": {"isomer_shift_mm_per_s": -0.73, "quadrupole_coupling_mm_per_s": null}}}, "structure": {"cell": {"a": 6.142, "c": 12.314}, "sites": [["In", "4c", 0, 0.5, 0], ["In", "4e", 0, 0, 0.2454], ["Sb", "2a", 0, 0, 0], ["Te", "2b", 0, 0, 0.5], ["Te", "4d", 0, 0.5, 0.25]], "relaxed_in": "r²SCAN+rVV10", "starting_structure": "a calculated one from the Materials Project"}, "ground_state": {"method": "r²SCAN+rVV10", "program": "dft", "energy_above_hull_meV_per_atom": 42, "magnetic_order": "none"}, "notes_on_the_results": {"notes": ["At Sb the calculation gives a quadrupole coupling eQVzz of −0.24 mm/s, from Vzz = +0.55 along c (towards a neighbouring In) and η = 0 (a coarser mesh of k-points changes it by 0.34 mm/s), with Vzz in 10²¹ V/m². The mesh changes the quadrupole coupling by more than its size, so it isn't given as a value.", "By Löwdin's projections, Sb's valence shell holds 1.56 s and 3.44 p electrons, of which the p orbital along the axis of Vzz holds 1.13 electrons, and the two across it 1.15 each on average. These counts move charge from anions to cations, so they compare only between sites with like neighbours, and to about 0.03 electron. In our tests an imbalance of under 0.2 electron followed the gradient poorly. In a few test crystals an s electron was worth about −19 mm/s of shift, and a p electron +1."]}, "run_times": {"this_property": ["r²SCAN+rVV10 single point with electric field gradients, 2 runs (8 atoms): 12 s (864 k-points) and 14 s (2,025 k-points) on 16 vCPUs (AMD EPYC).", "r²SCAN+rVV10 single point (8 atoms, 392 k-points): 27 s on 4 vCPUs (AMD EPYC).", "Together these used 8.7 vCPU-minutes."]}}